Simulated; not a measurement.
{"formula": "K2Pd2Tl", "space_group": "R-3m", "property": "Bader charges", "method": {"name": "r²SCAN+rVV10, with Bader's analysis of the density", "program": "our DFT code", "known_error": "In our tests on over 100 crystals, our DFT code's and VASP's mean charges of an element differed by 0.01 e in the median, and by about 0.3 e at most, in perchlorates, where our DFT code's match a calculation with all the electrons."}, "notes": ["A Bader charge is not an oxidation state: in a salt it's usually smaller, and in an alloy it also counts how the atoms share the space.", "Our own script averages the atoms' charges, and gives any maximum of the density on a bond between two like atoms of a non-metal or metalloid to those atoms.", "Electrons between the atoms, as in an electride, count as an atom's unless the density has a maximum there.", "The values leave out spin–orbit coupling."], "structure": {"cell": {"a": 4.664, "c": 29.917}, "sites": [["K", "6c", 0, 0, 0.4235], ["Pd", "6c", 0, 0, 0.3198], ["Tl", "3a", 0, 0, 0]], "relaxed_in": "r²SCAN+rVV10", "starting_structure": "a calculated one from the Alexandria database"}, "values": {"mean_charges_e": {"K": 0.54, "Pd": -0.54, "Tl": 0.01}, "mean_basin_volumes_Å3": {"K": 48.2, "Pd": 29.9, "Tl": 31.7}}, "ground_state": {"method": "r²SCAN+rVV10", "program": "our DFT code", "energy_above_hull_meV_per_atom": 26, "magnetic_order": "none"}, "run_times": {"this_property": ["Our DFT code, r²SCAN+rVV10 single point with Bader charges (5 atoms, 578 k-points): 12 s on 4 vCPUs (AMD EPYC)."]}}